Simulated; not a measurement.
{"formula": "ScHf4N5", "space_group": "R-3m", "property": "surface energy and work function", "of": {"face": "(1 0 -1 1)", "termination": "half a plane of Sc, with N at 0.28 Å beneath it as cut"}, "method": {"name": "r²SCAN on a slab", "program": "dft", "known_error": "In our r²SCAN tests, work functions were 0.2 eV too low on average and up to 0.7 (37 faces of 16 crystals), and five elements' mean surface energies within 21% of measurement; compounds' are untested."}, "notes": ["The surface stress is rough: in our test on one face of a metal, it went from 0.8 to 1.9 N/m with the mesh and the thickness.", "The cut leaves half of one plane on each side, and a face that ends in a whole plane can have very different values.", "The cut breaks 28.7 Hf–Hf (3.20 to 3.21 Å), 23.9 Hf–N (2.24 to 2.26 Å), 7.2 Sc–Hf (3.19 Å), 7.2 Sc–N (2.27 Å) and 7.2 Sc–Sc (3.20 Å) bonds per nm², for the two new faces together.", "The slab is bare and stoichiometric. A learned potential (PET-OMat) chose its cut and starting positions, from which r²SCAN relaxed it. A reconstruction may have been missed, and no other thickness was tried.", "The values leave out spin–orbit coupling.", "The remaining notes are on the crystal's structure and ground state.", "Another structure of this formula, one from Alexandria in space group I4/m, lies 11 meV per atom below the crystal."], "values": {"surface_energy_J_per_m2": 2.54, "work_function_eV": 3.44, "tensile_surface_stress_averaged_over_directions_N_per_m": 0.4, "outer_atoms_move_out_from_slab_middle_A": {"Sc": -0.15}}, "structure": {"cell": {"a": 3.196, "c": 39.115}, "sites": [["Sc", "3a", 0, 0, 0], ["Hf", "6c", 0, 0, 0.2002], ["Hf", "6c", 0, 0, 0.3997], ["N", "3b", 0, 0, 0.5], ["N", "6c", 0, 0, 0.0998], ["N", "6c", 0, 0, 0.2995]], "relaxed_in": "r²SCAN", "starting_structure": "a calculated one, made by putting other elements into a structure from the Materials Project or the Crystallography Open Database and relaxing it with the learned potential PET-OMat", "slab": {"atoms": 80, "thickness_A": 11.0, "surface_cell": {"a": 6.39, "b": 13.17, "gamma": 97.0}}}, "ground_state": {"method": "r²SCAN", "program": "dft", "energy_above_hull_meV_per_atom": 22, "magnetic_order": "none"}, "notes_on_the_results": {"notes": ["Another cut of this face gives 2.51 J/m², as the mean of its two sides."]}, "run_times": {"this_property": ["The learned potential PET-OMat, first guess at the structure, which DFT may not use (10 atoms): 10 s on 4 vCPUs (AMD EPYC).", "The learned potential PET-OMat, screening and relaxations of candidate slabs, 3 runs (at most 112 atoms): from 19 s (1 face) to 3.6 min (14 faces) on 16 vCPUs (AMD EPYC), summing to 4.7 min.", "r²SCAN relaxation in a fixed cell (50 atoms, 36 k-points, cell with vacuum, 7 steps): 5 s on one H100 GPU.", "r²SCAN single point (50 atoms, 68 k-points, cell with vacuum): 5 s on one H100 GPU.", "r²SCAN single point (10 atoms, 1,972 k-points): 69 s on 16 vCPUs (AMD EPYC).", "r²SCAN relaxation in a fixed cell, 4 runs (cell with vacuum): from 11 s (10 atoms, 144 k-points, 6 steps) to 2.9 min (80 atoms, 18 k-points, 7 steps) on 16 vCPUs (AMD EPYC), summing to 5.4 min.", "r²SCAN single point (10 atoms, 289 k-points, cell with vacuum): 24 s on 4 vCPUs (Intel Xeon).", "r²SCAN single point, 7 runs: from 15 s (10 atoms, 1,445 k-points) to 2.5 min (80 atoms, 45 k-points, cell with vacuum) on 16 vCPUs (AMD EPYC), summing to 8.0 min.", "Together these used 5.2 vCPU-hours and 10 s of an H100.", "These runs were for 5 cuts of its faces together."]}}